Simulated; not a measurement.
{"formula": "TiVW14", "space_group": "Cmmm", "property": "electric field gradients and quadrupole couplings", "method": {"name": "r²SCAN", "program": "dft", "known_error": "In our tests on 74 crystals, 83 quadrupole couplings of various elements lay typically 10% from the measured ones, and within 25% four times in five, though small ones can be far off."}, "notes": ["The gradients are for atoms at rest. Vzz is the tensor's principal value of largest size. A coupling is the size of eQVzz/h, for the isotope's tabulated quadrupole moment Q (Stone, IAEA, INDC(NDS)-0833, 2021). A site's number counts its element's sites in the structure's order.", "Spin–orbit coupling is left out, which can move the gradients at and beside W. In our tests it moved some heavy elements' by next to nothing, and Bi's in Bi₂Se₃ by over half.", "We haven't compared a gradient at W1, W3, W4 and W6 with measurement, so the known error doesn't cover it."], "caution": "Some of these results are doubtful; see the notes after them.", "values": {"sites": {"Ti": {"Vzz_1e21_V_per_m2": null}, "V": {"Vzz_1e21_V_per_m2": -0.76, "asymmetry": 0.73, "Vzz_axis": "along a", "isotope": "51V", "quadrupole_coupling_size_MHz": 0.957, "highest_NQR_line_MHz": 0.194}, "W1": {"Vzz_1e21_V_per_m2": 2.21, "asymmetry": 0.31}, "W2": {"Vzz_1e21_V_per_m2": null}, "W3": {"Vzz_1e21_V_per_m2": 8.4, "asymmetry": 0.68}, "W4": {"Vzz_1e21_V_per_m2": -1.15, "asymmetry": 0.56}, "W5": {"Vzz_1e21_V_per_m2": null}, "W6": {"Vzz_1e21_V_per_m2": 4.87, "asymmetry": 0.72}}}, "structure": {"cell": {"a": 6.313, "b": 8.931, "c": 8.912}, "sites": [["Ti", "2a", 0, 0, 0], ["V", "2b", 0.5, 0, 0], ["W", "2c", 0.5, 0, 0.5], ["W", "2d", 0, 0, 0.5], ["W", "4e", 0.25, 0.25, 0], ["W", "4f", 0.25, 0.25, 0.5], ["W", "8n", 0, 0.2496, 0.2479], ["W", "8o", 0.2518, 0, 0.2498]], "relaxed_in": "r²SCAN", "starting_structure": "a calculated one from the Alexandria database"}, "ground_state": {"method": "r²SCAN", "program": "dft", "energy_above_hull_meV_per_atom": 14, "magnetic_order": "none"}, "notes_on_the_results": {"notes": ["In 10²¹ V/m², Vzz comes out as +0.46 (asymmetry 0.97) at Ti, −1.03 (asymmetry 0.86) at W2 and −1.86 (asymmetry 0.45) at W5. That isn't given as a value, since it changes much with the k-points.", "At V, a coarser mesh of k-points changes the gradient by 23%.", "By Löwdin's projections, V's d orbitals hold 3.90 electrons, and dxy + dx²−y² − (dxz + dyz)/2 − dz² is +0.01, with z along the axis of Vzz. These counts move charge from anions to cations, so they compare only between sites with like neighbours, and to about 0.03 electron. A positive imbalance makes Vzz more positive, but uneven p orbitals, which aren't counted, often outweigh it.", "At W1, W3, W4 and W6, a coarser mesh of k-points may change the gradient by up to a quarter, or by 0.04 × 10²¹ V/m² where it is small.", "Where the asymmetry is near 1, Vzz's sign and axis say little."]}, "run_times": {"this_property": ["r²SCAN single point with electric field gradients, 2 runs (16 atoms): 12 s (360 k-points) and 24 s (800 k-points) on 16 vCPUs (AMD EPYC).", "r²SCAN single point (16 atoms, 864 k-points): 40 s on 16 vCPUs (AMD EPYC).", "Together these used 20 vCPU-minutes."]}}